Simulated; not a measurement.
{"formula": "YMoN3", "space_group": "Ama2", "property": "effective masses", "method": {"name": "r²SCAN without spin–orbit coupling or phonons, as the bare bands' conductivity masses, averaged over each edge's carriers at 300 K", "program": "The DFT code and BoltzTraP2 26.3.1", "known_error": "In our tests against HSE06 with spin–orbit coupling, r²SCAN's mean masses were 8% off for the electrons of 12 semiconductors and 13% off for the holes of nine, which were mostly too light."}, "notes": ["A carrier's mass is the harmonic mean over directions.", "The distance to the next band is the least at one k-point, among the states within 0.1 eV of the edge.", "Values are capped at 50 mₑ. A heavier mass is only rough, and the interpolation's noise can make it far too light.", "Coordinates of k are in the reciprocal axes of the conventional cell.", "The remaining notes are on the crystal's structure and ground state.", "The gap in r²SCAN is typically 20 to 30% too narrow, by our tests."], "values": {"electron_mass_mₑ": 0.87, "electron_masses_by_direction_mₑ": {"along a": 0.55, "along c": 0.62, "along b": "over 50"}, "electron_density_of_states_mass_mₑ": 1.6, "effective_density_of_conduction_states_at_300_K_per_cm3": 4.9e+19, "conduction_bottom_at": "zone-boundary point k = (0, 1, 0)", "distance_to_the_next_conduction_band_eV": 0.93, "hole_mass_mₑ": 1.0, "hole_masses_by_direction_mₑ": {"along a": 0.39, "along b": 4.7, "along c": 8.9}, "hole_density_of_states_mass_mₑ": 3.2, "effective_density_of_valence_states_at_300_K_per_cm3": 1.4e+20, "valence_top_at": "near k = (0.3, 0.02, 0.01)", "distance_to_the_next_valence_band_eV": 0.48}, "structure": {"cell": {"a": 3.741, "b": 14.45, "c": 5.405}, "sites": [["Y", "4b", 0.25, 0.1676, 0], ["Mo", "4b", 0.25, 0.4114, 0.0508], ["N", "4b", 0.25, 0.0551, 0.6482], ["N", "4b", 0.25, 0.3028, 0.2301], ["N", "4b", 0.25, 0.3852, 0.7298]], "relaxed_in": "r²SCAN", "starting_structure": "a calculated one from the Alexandria database"}, "ground_state": {"method": "r²SCAN", "program": "dft", "energy_above_hull_meV_per_atom": 34, "magnetic_order": "none"}, "notes_on_the_results": {"notes": ["Electrons, whose edge lies at the zone-boundary point k = (0, 1, 0): 0.55 mₑ along a, 0.62 along c and 54 along b, with a harmonic mean of 0.87. Their density-of-states mass, with all bands and valleys, is 1.57 mₑ. At the edge's own wavevector, the next band lies 1.07 eV higher. Among the states within 0.1 eV of the edge, that vertical distance falls to about 0.93 eV.", "The remaining notes are on the crystal's structure and ground state.", "The crystal lies 34 meV per atom above another structure of this formula, one from the Materials Project in space group C2/c."]}, "run_times": {"this_property": ["r²SCAN single point with band energies, 2 runs (10 atoms, 80 k-points): 8 s (bands at 1 k-point) and 16 s (bands at 79 k-points) on 4 vCPUs (AMD EPYC).", "r²SCAN single point with band energies, 5 runs (10 atoms, 80 k-points): from 9 s (bands at 188 k-points) to 17 s (bands at 320 k-points) on 16 vCPUs (AMD EPYC), summing to 66 s.", "BoltzTraP2, band interpolation and Boltzmann transport (10 atoms, 3 bands, 779 irreducible k-points): 30 s on 4 vCPUs (AMD EPYC).", "Together these used 21 vCPU-minutes."]}}